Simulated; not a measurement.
{"formula": "AgP3Se6", "space_group": "C2", "property": "electric field gradients and quadrupole couplings", "method": {"name": "r²SCAN+rVV10", "program": "dft", "known_error": "In our tests on 74 crystals, 83 quadrupole couplings of various elements lay typically 10% from the measured ones, and within 25% four times in five, though small ones can be far off."}, "notes": ["The gradients are for atoms at rest. Vzz is the tensor's principal value of largest size. A site's number counts its element's sites in the structure's order.", "The remaining notes are on the crystal's structure and ground state.", "r²SCAN+rVV10 puts Cu's and Ag's filled d levels too high, so such a compound's gap is typically 0.6 to 1.1 eV too narrow, and can close."], "caution": "Some of these results are doubtful; see the notes after them.", "structure": {"cell": {"a": 6.254, "b": 11.385, "c": 6.98, "beta": 105.9}, "sites": [["Ag", "2a", 0, 0, 0], ["P", "2a", 0, 0.3367, 0], ["P", "4c", 0.0501, 0.6828, 0.1655], ["Se", "4c", 0.2197, 0.5225, 0.2793], ["Se", "4c", 0.2402, 0.341, 0.747], ["Se", "4c", 0.224, 0.1976, 0.2397]], "relaxed_in": "r²SCAN+rVV10", "starting_structure": "a calculated one, made by putting other elements into a structure from the Materials Project or the Crystallography Open Database and relaxing it with the learned potential PET-OMat"}, "values": {"sites": {"Ag": {"Vzz_1e21_V_per_m2": 3.78, "asymmetry": 0.38, "Vzz_axis": "at 80° to its shortest bond (to Se)"}, "P1": {"Vzz_1e21_V_per_m2": -2.08, "asymmetry": 0.58}, "P2": {"Vzz_1e21_V_per_m2": -1.35, "asymmetry": 0.8}, "Se1": {"Vzz_1e21_V_per_m2": 44.6, "asymmetry": 0.18}, "Se2": {"Vzz_1e21_V_per_m2": 37.6, "asymmetry": 0.67}, "Se3": {"Vzz_1e21_V_per_m2": -38.6, "asymmetry": 0.86}}}, "ground_state": {"method": "r²SCAN+rVV10", "program": "dft", "energy_above_hull_meV_per_atom": 13, "magnetic_order": "none"}, "notes_on_the_results": {"notes": ["By Löwdin's projections, Ag's d orbitals hold 9.92 electrons, and dxy + dx²−y² − (dxz + dyz)/2 − dz² is 0.00, with z along the axis of Vzz. These counts move charge from anions to cations, so they compare only between sites with like neighbours, and to about 0.03 electron. A positive imbalance makes Vzz more positive, but uneven p orbitals, which aren't counted, often outweigh it.", "Where the asymmetry is near 1, Vzz's sign and axis say little.", "The remaining notes are on the crystal's structure and ground state.", "The crystal's relaxation moved far from the starting structure."]}, "run_times": {"this_property": ["r²SCAN+rVV10 single point with electric field gradients (10 atoms, 180 k-points): 16 s on 16 vCPUs (AMD EPYC).", "r²SCAN+rVV10 single point (10 atoms, 180 k-points): 15 s on 16 vCPUs (AMD EPYC).", "Together these used 8.3 vCPU-minutes."]}}